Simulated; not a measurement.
{"formula": "CaSO4·2H2O", "space_group": "C2/c", "property": "one free layer's structure and bands, and the energy to peel it off the crystal", "method": {"name": "r²SCAN+rVV10, with HSE06 for the gap that is marked so", "program": "dft", "known_error": "In our tests its exfoliation energies lay within the wide scatter of measurements for three crystals and 35% under the one measurement for a fourth, the gaps of 11 monolayers were on average a fifth narrower than tunnelling spectra give on a substrate (which itself narrows them), and the ionisation energies of three dichalcogenides were within 0.15 eV of the usual values on a substrate, so that with the narrow gaps their affinities came out 0.4 to 0.6 eV too large, while wide-gap BN's ionisation energy was 1.5 eV too small. Those tests were all without HSE06."}, "notes": ["The layers touch through hydrogen atoms and may be held by hydrogen bonds, which hold none of the crystals in our tests.", "The layer's values leave out spin–orbit coupling.", "The shortest contact between the crystal's layers is H–O.", "The layer was relaxed with about 14 Å of vacuum between its images, keeping its symmetry, and wasn't tested for distortions or unstable vibrations. Its cell is converged to about 0.3% by its stress, with any steps made between relaxations in fixed cells.", "The space group and the ground state are the bulk crystal's, as are the sizes of the errors in the later notes, though their warnings about the method hold for the layer too.", "The remaining notes are on the crystal's structure and ground state.", "The gap in r²SCAN+rVV10 is typically 20 to 30% too narrow, by our tests."], "caution": "Some of these results are doubtful; see the notes after them.", "values": {"exfoliation_energy_meV_per_Å2": 25.9, "exfoliation_energy_meV_per_atom": 34, "exfoliation_energy_without_relaxing_the_layer_meV_per_Å2": 50.3, "exfoliation_energy_from_a_better_stacking_meV_per_Å2": 38.7, "layer_band_gap_eV": 5.91, "layer_gap_is_direct": true, "layer_valence_top_at": "Γ", "layer_conduction_bottom_at": "Γ", "layer_band_gap_hse06_eV": 6.82, "layer_ionisation_energy_eV": 7.05, "layer_electron_affinity_eV": 1.13, "layer_magnetic_order": "none", "layer_thickness_between_outermost_nuclei_Å": 6.7, "layer_strain_when_freed_percent": {"least": -3.4, "greatest": 2.3}, "layer_spacing_in_the_crystal_Å": 7.63, "shortest_contact_between_layers_Å": 1.84}, "structure": {"free_layer": {"layer_group_in_its_standard_setting": "p112/a", "cell": {"a": 5.436, "b": 6.223, "gamma": 113.68}, "columns": ["element", "x", "y", "height_Å"], "atoms": [["Ca", 0.75, 0.75, -1.244], ["Ca", 0.25, 0.25, 1.244], ["H", 0.051, 0.0729, -3.35], ["H", 0.449, 0.4271, -3.35], ["H", 0.2374, 0.5069, -2.682], ["H", 0.2627, 0.9931, -2.682], ["H", 0.7373, 0.0069, 2.682], ["H", 0.7627, 0.4931, 2.682], ["H", 0.551, 0.5729, 3.35], ["H", 0.949, 0.9271, 3.35], ["S", 0.75, 0.25, -1.244], ["S", 0.25, 0.75, 1.244], ["O", 0.0726, 0.9432, -2.924], ["O", 0.4274, 0.5568, -2.924], ["O", 0.584, 0.0476, -2.085], ["O", 0.916, 0.4523, -2.085], ["O", 0.5811, 0.3323, -0.403], ["O", 0.9189, 0.1677, -0.403], ["O", 0.0811, 0.8323, 0.403], ["O", 0.4189, 0.6677, 0.403], ["O", 0.084, 0.5476, 2.085], ["O", 0.416, 0.9524, 2.085], ["O", 0.5726, 0.4432, 2.924], ["O", 0.9274, 0.0568, 2.924]], "relaxed_in": "r²SCAN+rVV10"}, "bulk_crystal": {"cell": {"a": 5.602, "b": 15.268, "c": 6.236, "beta": 116.23}, "sites": [["Ca", "4e", 0, 0.174, 0.25], ["H", "8f", -0.0216, 0.4248, 0.0391], ["H", "8f", 0.2455, 0.4975, 0.5171], ["S", "4e", 0, 0.8303, 0.25], ["O", "8f", 0.1502, 0.2259, 0.6576], ["O", "8f", 0.1842, 0.1157, 0.9531], ["O", "8f", 0.2112, 0.4352, 0.521]], "relaxed_in": "r²SCAN+rVV10", "starting_structure": "a calculated one from the Materials Project"}}, "ground_state": {"method": "r²SCAN+rVV10", "program": "dft", "energy_above_hull_meV_per_atom": 19, "magnetic_order": "none"}, "notes_on_the_results": {"notes": ["The layer changes its shape when it's freed, with atoms moving by up to 0.7 Å.", "By an estimate from runs of rigid layers, whose atoms were then relaxed, the crystal would gain 12.7 meV/Å² by sliding its layers to another stacking.", "Where the edges lie is less sure than the gap, since other valleys may come close.", "In HSE06, by the DFT code, at the same positions and without spin–orbit coupling, the layer's gap is 6.82 eV, direct or nearly so. The crystal's gap in HSE06 is 7.57 eV.", "The lowest empty level lies so near the vacuum's that it may be a diffuse state, which spreads out from the layer's faces. Its depth, and so the gap and the affinity, can depend much on the functional.", "The remaining notes are on the crystal's structure and ground state.", "Another structure of this formula, a measured one (COD 2300258) in space group C2/c too but with its atoms arranged differently, lies 17 meV per atom below the crystal."]}, "run_times": {"this_property": ["r²SCAN+rVV10 single point, 10 runs (24 atoms, 4×4×4 k-mesh): 5 to 13 s each on 16 vCPUs (AMD EPYC), summing to 80 s.", "r²SCAN+rVV10 single point, 2 runs (24 atoms, cell with vacuum): 18 s (20 k-points) and 23 s (16 k-points) on 4 vCPUs (AMD EPYC).", "r²SCAN+rVV10 relaxation in a fixed cell, 9 runs (24 atoms): from 10 s (16 k-points, cell with vacuum, 7 steps) to 34 s (16 k-points, cell with vacuum, 14 steps) on 16 vCPUs (AMD EPYC), summing to 2.8 min.", "r²SCAN+rVV10 single point with band energies, 2 runs (24 atoms, 20 k-points, cell with vacuum): 14 s (bands at 10 k-points) and 22 s (bands at 66 k-points) on 16 vCPUs (AMD EPYC).", "HSE06 single point with band energies (24 atoms, 12 k-points, bands at 3 k-points, cell with vacuum): 18 s on 32 vCPUs (AMD EPYC).", "HSE06 single point (24 atoms, 24 k-points): 12 s on 16 vCPUs (AMD EPYC).", "Together these used 91 vCPU-minutes."]}}